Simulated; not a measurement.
{"formula": "Ag2Ta4O11", "space_group": "R-3c", "property": "doping limits", "method": {"name": "r²SCAN supercells of the charged native defects, at one k-point, corrected for their size, and set against HSE06's band edges", "program": "VASP 6.6.1, with our DFT code for the band edges and the permittivity, and pydefect 0.10.1 for the correction", "known_error": "Where two crystals' limits differed by 0.75 eV or more, the one with the lower value had reached the higher measured carrier density in 26 of 26 p-type pairs, mostly against three oxides, and 36 of 47 n-type ones, and in wide gaps the limits can be too hopeful by 0.7 eV or more."}, "notes": ["The limits are from vacancies of Ag, Ta and O; interstitial Ag, Ta and O; the antisites O on Ag, O on Ta, Ag on O, Ta on O, Ta on Ag and Ag on Ta. Net charges are in brackets, with any spin. With its electrons paired, each is taken at its usual charges, or, if it has none, at growing charges of both signs, up to one that is too great for it, and beyond 4 only as far as its ions' full charges lead. Unpaired electrons are tried where one of those states has a level for them. A listed state needn't be the defect's stable one anywhere in the gap, and at a high charge may include carriers that the host traps beside it. The supercell has 102 atoms, and its images lie 10.8 Å apart. There, at one mean-value k-point, away from Γ, VASP relaxed 126 defect structures with PBEsol, and then, with r²SCAN, each defect's best at each charge that it held. A relaxation stops, often at its first step in the second functional, once it is predicted to gain under 4 meV more in the first or 8 meV in the second, and that gain is counted. One that runs out of steps may have up to 50 meV left. The size correction (after Kumagai and Oba) uses a static permittivity of 59 to 107 by axis.", "A limit is the Fermi level at which the first of these native defects costs nothing, and says nothing of whether a dopant dissolves or is shallow.", "The remaining notes are on the crystal's structure and ground state.", "r²SCAN puts Cu's and Ag's filled d levels too high, so such a compound's gap is typically 0.8 to 1.5 eV too narrow, and can close."], "values": {"host_band_gap_eV": 4.13, "p_type_limit_above_valence_band_eV": null, "n_type_limit_below_conduction_band_eV": 2.11, "growth_for_these_limits": "the one that needs the least gas"}, "structure": {"cell": {"a": 6.213, "c": 36.957}, "sites": [["Ag", "12c", 0, 0, 0.1707], ["Ta", "6b", 0, 0, 0], ["Ta", "18e", 0.3635, 0, 0.25], ["O", "12c", 0, 0, 0.0932], ["O", "18e", 0.752, 0, 0.25], ["O", "36f", 0.0347, 0.2768, 0.531]], "relaxed_in": "r²SCAN", "starting_structure": "a calculated one from the Materials Project"}, "ground_state": {"method": "r²SCAN", "program": "our DFT code", "energy_above_hull_meV_per_atom": 0, "magnetic_order": "none"}, "notes_on_the_results": {"notes": ["Aligned by the mean electrostatic potential, HSE06's valence-band top lies 0.83 eV below r²SCAN's, and its conduction-band bottom 0.47 eV above r²SCAN's, whose gap is 2.83 eV with the supercell's settings. These values leave out spin–orbit coupling, which narrows the ground state's gap by 0.04 eV. HSE06 can make a gap this wide too narrow, and both limits too hopeful. In our tests the limits were up to 0.7 eV too hopeful in main-group oxides and nitrides, and the gaps fell shortest in salts, while those of titanates and a tantalate were about right. The chemical potentials are bounded by the crystal's competing phases, calculated in our DFT code with r²SCAN at 0 K, and by O₂ at 1000 K and 1 bar, with free energies from CODATA and the NIST-JANAF tables. Any lower form of its own formula is ignored.", "p-type limit: not settled, since the atoms didn't settle around one form of Ta on O (7+), which might pin first. The structures that did settle put it at 1.15 eV or more, counted from the valence-band top into the gap. With the Fermi level at that value, Ta on Ag (4+) costs nothing. This is with chemical potentials, counted from the elements at 0 K, of 0.00 eV for Ag, −8.55 eV for Ta and −0.90 eV for O, in equilibrium with elemental Ag and solid Ta₂O₅ (structure by analogy). By these energies the crystal can't form from O₂ at 1000 K and 1 bar (−1.10 eV for O), so the growth that needs the least of that gas is taken, whether or not it is the best. For p-type doping it is usually the worst. The limit depends on how stable solid Ta₂O₅ really is, for which only a predicted structure was used.", "In that growth, with the Fermi level at the valence-band top, the formation energies, in the order in which the donors would pin it, are −4.62 eV for Ta on Ag (4+), −4.73 eV for interstitial Ta (5+), −5.83 eV for Ta on O (7+), −1.60 eV for the O vacancy (2+), −1.52 eV for interstitial Ag (2+, spin 1/2), −2.10 eV for Ag on O (3+), −0.57 eV for interstitial Ag (+), −2.18 eV for Ag on O (4+, spin 1/2), −2.03 eV for interstitial Ta (4+, spin 1/2), −2.68 eV for Ta on O (6+, spin 1/2), −1.00 eV for Ta on O (5+), −0.48 eV for Ta on Ag (3+, spin 1/2), 0.42 eV for Ag on O (2+, spin 1/2), 1.69 eV for Ta on O (4+, spin 1/2), 1.35 eV for the O vacancy (+, spin 1/2), 4.34 eV for O on Ta (3+), 4.77 eV for Ta on O (3+), 1.94 eV for O on Ag (+), 5.02 eV for O on Ta (2+, spin 3/2), 2.60 eV for Ag on O (+), 7.83 eV for Ta on O (2+, spin 1/2), 6.00 eV for O on Ta (+, spin 2) and 10.97 eV for Ta on O (+). Ta on Ag (4+) has 6 O at 1.99 to 2.14 Å, where Ag had 7 O at 2.55 to 2.86 Å (of which 1 O is now 3.10 Å away), and 3 O atoms have moved 0.7 to 0.8 Å towards the defect's site.", "n-type limit: 2.11 eV, counted from the conduction-band bottom into the gap. With the Fermi level there, the Ag vacancy (−) costs nothing. This is in the same growth. The limit depends on how stable solid Ta₂O₅ really is, for which only a predicted structure was used.", "In that growth, with the Fermi level at the conduction-band bottom, the formation energies, in the order in which the acceptors would pin it, are −2.11 eV for the Ag vacancy (−), −4.88 eV for O on Ag (3−), −3.18 eV for interstitial O (2−), −6.22 eV for Ag on Ta (4−), −7.22 eV for the Ta vacancy (5−), −4.24 eV for Ag on Ta (3−, spin 1/2), −7.56 eV for O on Ta (6−, spin 1/2), −8.63 eV for O on Ta (7−), −4.60 eV for the Ta vacancy (4−, spin 1/2), −2.12 eV for O on Ag (2−, spin 1/2), −4.67 eV for O on Ta (5−), −3.41 eV for O on Ta (4−, spin 1/2), −0.49 eV for interstitial O (−, spin 1/2), −0.75 eV for O on Ta (3−, spin 1), 0.24 eV for O on Ag (−), 1.92 eV for O on Ta (2−, spin 3/2), 5.46 eV for Ag on O (3−), 5.78 eV for Ag on O (2−, spin 1/2), 4.42 eV for O on Ta (−, spin 2), 15.28 eV for Ta on O (3−), 6.78 eV for Ag on O (−), 14.96 eV for Ta on O (2−, spin 1/2) and 14.66 eV for Ta on O (−). Where a defect costs more at a greater charge, by these energies it never takes that charge with the Fermi level in the gap. Around the Ag vacancy (−), its 7 nearest O (at first 2.55 to 2.86 Å away) move about 0.05 Å outwards.", "O on Ag (3+) and O on Ag (2+) are left out, since each doesn't hold that charge here, and takes electrons from the valence band or from distant atoms. Whether a defect holds a charge was tested only in PBEsol or r²SCAN, so a state that is left out might be held with the Fermi level between r²SCAN's band edge and HSE06's. A hole or an electron in a wide orbital that is made of a band's own states is taken to move with that band's edge from r²SCAN to HSE06. The formation energies above include that change, which is 0.83 eV for Ag on O (4+, spin 1/2), 0.47 eV for Ta on Ag (3+, spin 1/2), 0.94 eV for Ta on O (3−) and 0.47 eV for Ta on O (2−, spin 1/2)."]}, "run_times": {"this_property": ["Our DFT code, r²SCAN single point (34 atoms, 32 k-points): 22 s on 4 vCPUs (Intel Xeon Platinum 8259CL).", "Our DFT code, HSE06 single point with band energies (34 atoms, 32 k-points, bands at 2 k-points): 96 s on 16 vCPUs (AMD EPYC).", "Our DFT code, r²SCAN single point with band energies (34 atoms, 50 k-points, bands at 4 k-points): 31 s on 4 vCPUs (Intel Xeon Platinum 8124M).", "Our DFT code, r²SCAN DFPT Γ-point phonons, permittivity and Born charges with their ground state (34 atoms, 49 k-points, further k-points of its own for the field's response): 2.8 min on 16 vCPUs (AMD EPYC).", "pydefect, finite-size charge corrections, 180 runs: 2 to 4 s each on 4 vCPUs, summing to 6.4 min.", "Its runs, timed or not, include those on the perfect crystal, and any on an element, but not those behind its hull of competing phases."]}}